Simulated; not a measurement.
{"molecule": "NbI4", "what": "How niobium tetraiodide ionises, takes up an electron and breaks into ions, in the gas", "formula": "I4Nb", "about": "Each species is calculated as one molecule in vacuum, in its lowest form found. Molecules are chosen to fill series, and some have never been made.", "series": ["The ions of MI4, in the gas", "The ions of NbX4, in the gas", "The ions of NbIₙ, in the gas", "Ions by the loss of I from MI4, in the gas", "Ions by the loss of X from NbX4, in the gas", "Ions by the loss of I from NbIₙ, in the gas"], "method": {"program": "PySCF 2.15.1, with density fitting. Our own code converges most of its orbitals, by direct minimisation, moves the atoms, and does some of its sums in a faster order.", "structures": "Relaxed in ωB97X-D3(BJ) and def2-TZVP (def2-SVP on C and H past 12 atoms), with core potentials beyond Kr, and with diffuse s and p functions for an anion. Differences of its forces gave the harmonic vibrations. Hirshfeld's charges and spins rest on spherical, spin-restricted Hartree–Fock atoms in their ground configurations, with fractional fillings.", "search": "A neutral's shapes, conformers and spins were searched with the learned potential OrbMol-v2, and then with DFT. Each ion was relaxed in its likely spins, first in def2-SVP, from the neutral's structure, from forms that the potential proposed and, with up to 8 atoms, from stretched and bent ones. It's the lowest form that any start reached, even if its bonds changed. Other isomers weren't searched for, and may lie lower.", "energies": "Differences of single points on those structures, with all electrons and scalar relativity (X2C), in x2c-TZVPPall with diffuse s, p and d functions (on H, x2c-TZVPall with a diffuse s). Each electronic state is the lowest found in ωB97X-D3(BJ), and the other methods start from it. Open shells are unrestricted, and so is a singlet where that was found to lower it. The main method is ωB97M-V, whose VV10 term is added after convergence, and B2GP-PLYP is a double hybrid. Each species has the spin that is lowest in ωB97M-V, unless all three other functionals put another lower. PBE0, and r²SCAN more so, tend to spread a hole or an extra electron too widely, which makes such ions too stable. An anion counts only if it holds its electron, in ωB97M-V and at its own structure, since the energy of one that doesn't depends on the basis.", "CCSD(T)": "On BHandHLYP's determinant of the same state, in x2c-QZVPPall with diffuse s to f functions (on H, x2c-TZVPPall with diffuse s and p). The empty orbitals are cut to the natural ones with fillings over about 10⁻⁴, and MP2 adds the rest. The valence is correlated, with the outer core of groups 1 to 12 and the filled d shell of groups 13 and 14. It isn't extrapolated to a complete basis.", "shared_terms": "Every method's value includes the same spin–orbit shift, from two-component X2C with Boettger's screening, in a split-valence basis, with 30% exact and 70% non-collinear Slater exchange, whose spin part is scaled where a transition metal's spin would otherwise change. In tests that scaling itself lowered a state by up to 0.14 eV (2% of an ionisation energy), and which states had it isn't recorded. The shift can also miss much of a degenerate level's lowering, which matters most in small radicals of heavy metals. Adiabatic values and thresholds are for 0 K, with the same unscaled zero-point energies. Vertical ones have none. An affinity is positive where the anion lies below the neutral.", "neutrals_whose_search_was_refined_in_PBE0-D3(BJ)_in_dft": ["NbI4", "NbI3"]}, "checks_against_measurements": ["On 24 measured vertical ionisation energies of transition metals' compounds (d⁰ and d¹⁰ halides and oxides, metallocenes and two carbonyls), ωB97M-V is off by a mean of 0.22 eV (2.3%), which passes the limit of 5% that was set beforehand, as do its trends. It had no case like this one, so this counts as unchecked.", "On 23 measured adiabatic ionisation energies of transition metals' compounds (small oxides, carbonyls, Cp compounds and three monofluorides), ωB97M-V is off by a mean of 0.22 eV (2.9%), which passes the limit of 5% that was set beforehand, as do its trends. It had no case like this one, so this counts as unchecked.", "On 36 measured adiabatic electron affinities of transition metals' compounds (mostly oxides and carbonyls, with only two halides), ωB97M-V is off by a mean of 0.20 eV (9.8%), which passes the limit of 12% that was set beforehand, as do its trends. It had no case like this one, so this counts as unchecked.", "On 14 measured vertical detachment energies (two thirds of them of metal halides' closed-shell anions), ωB97M-V is off by a mean of 0.13 eV (2.7%), but that is too few to judge. It gave no value for 1 more. Its mean signed error is -2.0%, and its largest is 0.22 eV. Its differences between related molecules are 17% off, and 5 of the 5 that are clearly not zero have the right sign. The other methods' mean errors are PBE0-D3(BJ) 11.1% on 14, r²SCAN-D4 15.0% on 14, B2GP-PLYP-D3(BJ) 5.4% on 14, CCSD(T) 1.2% on 14.", "On 16 measured thresholds of dissociative ionisation (of halomethanes, three hydrides and three carbonyls), ωB97M-V is off by a mean of 0.25 eV (2.1%), which passes the limit of 3% that was set beforehand, as do its trends. It had no case like this one, so this counts as unchecked.", "Vertical affinities and the other thresholds have no check of their own."], "check_of_the_search": "120 of these molecules, of up to 25 atoms, were drawn at random and calculated again from other starts, with twice the search. Of 63 main-group ones, 59 kept their ionisation energies and adiabatic affinity within 0.05 eV (about 0.5% of an ionisation energy), and in 1 a value changed by over 0.2 eV or only one search found the ion. Of 57 with a transition metal, 54 kept their ionisation energies and adiabatic affinity within 0.05 eV (about 0.5% of an ionisation energy), and in none a value changed by over 0.2 eV or only one search found the ion.", "check_in_a_second_code": "Psi4 1.11 repeated ωB97M-V's single points for 56 small molecules drawn at random, from its own first guess and with no search for the electronic state. Of 99 adiabatic ionisation energies and affinities, 88 agree within 0.02 eV (about 0.2% of an ionisation energy, or 1% of an affinity), and 9 differ by over 0.1 eV. In 8 of those Psi4's total energies are the higher, as they would be if it stopped in a higher state. The median difference is 0.3 meV. ", "doubts": ["ωB97X-D3(BJ)'s bonds from iodine to heavy atoms are often 1 to 2% shorter than PBE0-D3(BJ)'s, and probably too short and stiff. We estimate that this lowers every method's vertical affinity and detachment energy by about 0.05 eV for each iodine, and by up to 0.3 eV (10 to 17%) in SnI4.", "Some of these results are doubtful; see the notes after them."], "ionisation": {"vertical_ionisation_energy": {"eV": {"ωB97M-V": 7.41, "PBE0-D3(BJ)": 7.1, "r²SCAN-D4": 6.89, "B2GP-PLYP-D3(BJ)": 6.66, "CCSD(T)": 6.92}, "agreement": "They agree on its sign, and span 0.75 eV (10% of ωB97M-V's).", "of_which_eV": {"spin–orbit": -0.06}}, "adiabatic_ionisation_energy": {"eV": {"ωB97M-V": 7.41, "PBE0-D3(BJ)": 7.14, "r²SCAN-D4": 7.0, "B2GP-PLYP-D3(BJ)": 6.75, "CCSD(T)": 7.04}, "agreement": "They agree on its sign, and span 0.66 eV (9% of ωB97M-V's).", "of_which_eV": {"zero-point": 0.01, "spin–orbit": -0.04}}, "the_ion's_relaxation_from_the_neutral's_structure_in_ωB97M-V_eV": -0.03, "the_orbital_that_is_emptied_in_ωB97M-V": {"percent_on": {"Nb 4d": 63, "I 5p": 33}, "rms_radius_Å": 1.9, "without_that_electron_it_is_a": "singlet"}}, "attachment": {"vertical_electron_affinity": {"eV": {"ωB97M-V": 2.81, "PBE0-D3(BJ)": 2.61, "r²SCAN-D4": 2.48, "B2GP-PLYP-D3(BJ)": 2.37, "CCSD(T)": 2.53}, "agreement": "They agree on its sign, and span 0.44 eV (16% of ωB97M-V's).", "of_which_eV": {"spin–orbit": -0.04}}, "adiabatic_electron_affinity": {"eV": {"ωB97M-V": 3.21, "PBE0-D3(BJ)": 2.96, "r²SCAN-D4": 2.87, "B2GP-PLYP-D3(BJ)": 2.72, "CCSD(T)": 2.95}, "agreement": "They agree on its sign, and span 0.49 eV (15% of ωB97M-V's).", "of_which_eV": {"zero-point": 0.01, "spin–orbit": -0.04}}, "anion's_vertical_detachment_energy": {"eV": {"ωB97M-V": 3.25, "PBE0-D3(BJ)": 3.0, "r²SCAN-D4": 2.84, "B2GP-PLYP-D3(BJ)": 2.75, "CCSD(T)": 2.91}, "agreement": "They agree on its sign, and span 0.50 eV (15% of ωB97M-V's).", "of_which_eV": {"spin–orbit": -0.05}}, "the_ion's_relaxation_from_the_neutral's_structure_in_ωB97M-V_eV": -0.38, "the_extra_electron's_orbital_in_the_relaxed_anion_in_ωB97M-V": {"percent_on": {"Nb 4d": 68, "I 5p": 28}, "rms_radius_Å": 1.9, "without_that_electron_it_is_a": "doublet"}}, "breaking": {"a_threshold_is": "The least energy that an electron has to bring, for two parts at rest in their lowest forms. An ion can appear later than that, since no barrier or rate of breaking is calculated, and attachment happens only at the molecule's resonances, which aren't calculated either. A negative threshold means that the step gives out energy. To break a bond into neutrals or an ion pair, an electron usually has to excite the molecule first, which can take several eV more than the energy given. Only the breaks that are listed were calculated, and another, such as one within a ligand or the loss of H2 or HX, may need less.", "breaks": [{"parts": [{"species": "NbI3", "name": "niobium triiodide", "spins": {"NbI3": "triplet", "NbI3⁺": "doublet", "NbI3⁻": "quartet"}, "in_ωB97M-V_eV": {"adiabatic ionisation energy": 7.66, "adiabatic electron affinity": 2.7}}, {"species": "I", "name": "iodine atom", "spins": {"I": "doublet", "I⁺": "triplet", "I⁻": "singlet"}, "in_ωB97M-V_eV": {"adiabatic ionisation energy": 10.32, "adiabatic electron affinity": 2.92}}], "thresholds": [{"bond dissociation energy at 0 K": "NbI4 → NbI3 + I", "eV": {"ωB97M-V": 2.59, "PBE0-D3(BJ)": 2.86, "r²SCAN-D4": 2.89, "B2GP-PLYP-D3(BJ)": 3.13, "CCSD(T)": 2.78}, "agreement": "They agree on its sign, and span 0.54 eV (21% of ωB97M-V's).", "of_which_eV": {"zero-point": -0.03, "spin–orbit": -0.29}}, {"dissociative ionisation": "e⁻ + NbI4 → NbI3⁺ + I + 2 e⁻", "eV": {"ωB97M-V": 10.25, "PBE0-D3(BJ)": 10.3, "r²SCAN-D4": 10.2, "B2GP-PLYP-D3(BJ)": 10.28, "CCSD(T)": 10.11}, "agreement": "They agree on its sign, and span 0.19 eV (2% of ωB97M-V's).", "of_which_eV": {"zero-point": -0.02, "spin–orbit": -0.32}, "dissociation_energy_of_NbI4⁺_into_these_in_ωB97M-V_eV": 2.84}, {"dissociative ionisation": "e⁻ + NbI4 → NbI3 + I⁺ + 2 e⁻", "eV": {"ωB97M-V": 12.91, "PBE0-D3(BJ)": 13.22, "r²SCAN-D4": 13.28, "B2GP-PLYP-D3(BJ)": 13.4, "CCSD(T)": 13.04}, "agreement": "They agree on its sign, and span 0.49 eV (4% of ωB97M-V's).", "of_which_eV": {"zero-point": -0.03, "spin–orbit": -0.5}, "dissociation_energy_of_NbI4⁺_into_these_in_ωB97M-V_eV": 5.5}, {"dissociative attachment": "e⁻ + NbI4 → NbI3⁻ + I", "eV": {"ωB97M-V": -0.11, "PBE0-D3(BJ)": 0.32, "r²SCAN-D4": 0.45, "B2GP-PLYP-D3(BJ)": 0.74, "CCSD(T)": 0.27}, "agreement": "They disagree on its sign, and span 0.85 eV (773% of ωB97M-V's).", "of_which_eV": {"zero-point": -0.03, "spin–orbit": -0.25}, "dissociation_energy_of_NbI4⁻_into_these_in_ωB97M-V_eV": 3.1}, {"dissociative attachment": "e⁻ + NbI4 → NbI3 + I⁻", "eV": {"ωB97M-V": -0.34, "PBE0-D3(BJ)": -0.11, "r²SCAN-D4": -0.11, "B2GP-PLYP-D3(BJ)": 0.22, "CCSD(T)": -0.16}, "agreement": "They disagree on its sign, and span 0.56 eV (165% of ωB97M-V's).", "of_which_eV": {"zero-point": -0.03, "spin–orbit": 0.02}, "dissociation_energy_of_NbI4⁻_into_these_in_ωB97M-V_eV": 2.87}, {"ion pair": "e⁻ + NbI4 → NbI3⁺ + I⁻ + e⁻", "eV": {"ωB97M-V": 7.33, "PBE0-D3(BJ)": 7.33, "r²SCAN-D4": 7.2, "B2GP-PLYP-D3(BJ)": 7.37, "CCSD(T)": 7.17}, "agreement": "They agree on its sign, and span 0.20 eV (3% of ωB97M-V's).", "of_which_eV": {"zero-point": -0.02, "spin–orbit": -0.02}}]}], "notes": ["In ωB97M-V the lowest dissociative ionisation here is e⁻ + NbI4 → NbI3⁺ + I + 2 e⁻, at 10.25 eV. It's the lowest in the other methods too.", "In ωB97M-V the lowest dissociative attachment here is e⁻ + NbI4 → NbI3 + I⁻, at -0.34 eV. It's the lowest in the other methods too."]}, "structures": [{"species": "NbI4", "spin": "doublet", "⟨S²⟩_in_ωB97M-V": 0.76, "in_ωB97X-D3(BJ)": {"parts": [{"part": "Nb", "count": 1, "Hirshfeld_charge_e": 0.4, "Hirshfeld_spin": 0.79}, {"part": "I", "count": 4, "distances_Å": {"Nb–I": 2.579}, "Hirshfeld_charge_e": -0.1, "Hirshfeld_spin": 0.05}], "angles_degrees": {"I–Nb–I": [107, 111]}, "zero_point_energy_eV": 0.079, "harmonic_wavenumbers_cm⁻¹": "23 46 47 50 62 184 284 284 302", "atoms_Å": "Nb 0.000 0.000 0.000; I 0.947 -2.034 -1.273; I 1.451 2.091 -0.421; I 0.008 -0.432 2.543; I -2.403 0.377 -0.858"}}, {"species": "NbI4⁺", "spin": "singlet", "spins_relaxed": ["singlet", "triplet"], "starts_relaxed": {"by the learned potential": 24, "by DFT": 9}, "in_ωB97X-D3(BJ)": {"parts": [{"part": "Nb", "count": 1, "Hirshfeld_charge_e": 0.5}, {"part": "I", "count": 4, "distances_Å": {"Nb–I": 2.514}, "Hirshfeld_charge_e": 0.12}], "angles_degrees": {"I–Nb–I": [109, 110]}, "zero_point_energy_eV": 0.094, "harmonic_wavenumbers_cm⁻¹": "57 58 67 68 68 206 328 328 329", "atoms_Å": "Nb 0.000 0.000 0.000; I 0.931 -1.968 -1.258; I 1.539 1.970 -0.272; I -0.192 -0.587 2.437; I -2.275 0.571 -0.906"}}, {"species": "NbI4⁻", "spin": "triplet", "⟨S²⟩_in_ωB97M-V": 2.01, "spins_relaxed": ["singlet", "triplet"], "electronic_energies_of_other_low_spins_over_this_one_eV": {"singlet": {"ωB97M-V": 0.32, "PBE0-D3(BJ)": 0.36, "r²SCAN-D4": 0.42, "B2GP-PLYP-D3(BJ)": 0.35, "note": "This is a mixture of spins (⟨S²⟩ is 1.00 in ωB97M-V), so the pure singlet's gap may differ much. It's probably about twice as large."}}, "starts_relaxed": {"by the learned potential": 40, "by DFT": 16}, "in_ωB97X-D3(BJ)": {"parts": [{"part": "Nb", "count": 1, "Hirshfeld_charge_e": 0.28, "Hirshfeld_spin": 1.62}, {"part": "I", "count": 4, "distances_Å": {"Nb–I": 2.671}, "Hirshfeld_charge_e": -0.32, "Hirshfeld_spin": 0.1}], "angles_degrees": {"I–Nb–I": [109, 110]}, "zero_point_energy_eV": 0.069, "harmonic_wavenumbers_cm⁻¹": "32 34 45 46 47 155 248 249 249", "atoms_Å": "Nb 0.000 0.000 0.000; I 0.994 -2.129 -1.269; I 1.520 2.131 -0.527; I -0.016 -0.457 2.632; I -2.494 0.459 -0.838"}}], "notes_on_the_results": {"doubts": ["ωB97M-V is 0.49 eV from CCSD(T) for the vertical ionisation energy (and over 0.35 eV for the adiabatic ionisation energy and 1 threshold), so the main value is unsure.", "CCSD(T) is unsure, since its triples move it by 0.64 eV for e⁻ + NbI4 → NbI3⁻ + I.", "The spin–orbit shift, which is only rough for a transition metal's ions, is 0.50 eV for e⁻ + NbI4 → NbI3 + I⁺ + 2 e⁻ (and over 0.3 eV for 1 more threshold)."]}, "run_times": ["ωB97X-D3(BJ) relaxations of a neutral species, with its vibrations, and its single points in four functionals and with spin–orbit coupling, and its ions at that structure, its Hartree–Fock orbitals and its dipole in small fields, in PySCF, 2 runs (4 to 5 atoms): 1,574 to 1,774 s each on 8 vCPUs (AMD EPYC, Intel Xeon).", "CCSD(T) in a quadruple-zeta basis, in PySCF, 12 runs (4 to 5 atoms): 356 to 3,016 s each on 16 vCPUs (AMD EPYC, Intel Xeon).", "search over the ions' shapes, conformers and spins, with the learned potential OrbMol-v2, 2 runs (4 to 5 atoms): 15 to 22 s each on 4 vCPUs (AMD EPYC).", "ωB97X-D3(BJ) relaxations of a cation, with its vibrations, and its single points in four functionals and with spin–orbit coupling, in PySCF, 2 runs (4 to 5 atoms): 820 to 1,271 s each on 8 vCPUs (AMD EPYC, Intel Xeon).", "ωB97X-D3(BJ) relaxations of an anion, with its vibrations, and its single points in four functionals and with spin–orbit coupling, in PySCF, 2 runs (4 to 5 atoms): 1,877 to 3,081 s each on 8 vCPUs (AMD EPYC).", "ωB97X-D3(BJ) relaxations of a neutral species, with its vibrations, and its single points in four functionals and with spin–orbit coupling, and its ions at that structure, its Hartree–Fock orbitals and its dipole in small fields, in PySCF (1 atoms): 43 s on 4 vCPUs (AMD EPYC).", "CCSD(T) in a quadruple-zeta basis, in PySCF, 3 runs (1 atoms): 11 to 45 s each on 4 vCPUs (AMD EPYC).", "ωB97X-D3(BJ) relaxations of a cation, with its vibrations, and its single points in four functionals and with spin–orbit coupling, in PySCF (1 atoms): 61 s on 4 vCPUs (AMD EPYC).", "ωB97X-D3(BJ) relaxations of an anion, with its vibrations, and its single points in four functionals and with spin–orbit coupling, in PySCF (1 atoms): 39 s on 4 vCPUs (AMD EPYC)."]}